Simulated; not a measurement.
{"formula": "Sr4NiAu", "space_group": "C2/c", "property": "Bader charges", "method": {"name": "r²SCAN, with Bader's analysis of the density", "program": "our DFT code", "known_error": "In our tests on over 100 crystals, our DFT code's and VASP's mean charges of an element differed by 0.01 e in the median, and by about 0.3 e at most, in perchlorates, where our DFT code's match a calculation with all the electrons."}, "notes": ["Sites are numbered by element in the order of the structure's list, and are given only where an element's atoms differ by 0.05 e or more.", "A Bader charge is not an oxidation state: in a salt it's usually smaller, and in an alloy it also counts how the atoms share the space.", "Our own script averages the atoms' charges, and gives any maximum of the density on a bond between two like atoms of a non-metal or metalloid to those atoms.", "Electrons between the atoms, as in an electride, count as an atom's unless the density has a maximum there.", "The values leave out spin–orbit coupling."], "values": {"mean_charges_e": {"Sr": 1.04, "Ni": -2.37, "Au": -1.81}, "charges_of_unlike_sites_e": {"Sr1": 1.09, "Sr2": 1.0}, "mean_basin_volumes_Å3": {"Sr": 28.5, "Ni": 52.5, "Au": 44.9}}, "structure": {"cell": {"a": 10.049, "b": 14.624, "c": 7.267, "beta": 127.62}, "sites": [["Sr", "8f", 0.1428, 0.1784, 0.1078], ["Sr", "8f", 0.1891, 0.438, 0.2397], ["Ni", "4e", 0, 0.6316, 0.25], ["Au", "4e", 0, 0.0045, 0.25]], "relaxed_in": "r²SCAN", "starting_structure": "a calculated one from the Alexandria database"}, "ground_state": {"method": "r²SCAN", "program": "our DFT code", "energy_above_hull_meV_per_atom": 113, "magnetic_order": "none"}, "run_times": {"this_property": ["Our DFT code, r²SCAN single point with Bader charges (12 atoms, 224 k-points): 36 s on 16 vCPUs (Intel Xeon)."]}}